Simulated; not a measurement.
{"material": "Al3Zr", "space_group": "I4/mmm (139)", "method": "Plane-wave PAW DFT in our DFT code, on a perfect, fully ordered crystal, which may really be disordered, or stable only at another pressure or temperature. The main method, r²SCAN, relaxed it at 0 K within its space group, and searched its primitive cell for a lower electronic or magnetic state. Its Fermi surface is in r²SCAN, PBEsol, LAK (the meta-GGA of Lebeda, Aschebrock and Kümmel), HSE06 and r²SCAN with spin–orbit coupling, all from that structure and any moments, with no further search. Spin–orbit coupling is left out unless it's named. The interpolated bands were cut into sheets at a row of energies, for a thermal mean at 295 K, and Chambers's formula was summed over the electrons' semiclassical orbits on them, without magnetic breakdown. Except in any section on phonons, the scattering isn't calculated. Every state is assumed to have either the same mean free path λ or the same relaxation time, whose size then cancels from the weak-field Hall coefficient.", "definitions": "The Hall tensor R is that of E = (R B) × J, and is negative for electrons. Its mean is a third of its trace. The Hall density is 1/|eR|, from that mean, and counts the carriers only for a single round pocket. ρλ is the resistivity times an equal path, and its mean is that of the mean conductivity. The Hall mobility is the size of the mean R over the mean resistivity, so in an anisotropic metal it mixes directions. It's left out where the anisotropy is extreme, or puts it above the mobility for every choice of axes. The ballistic conductance is per area of the named plane. x lies along a, y in the plane of a and b, and z at right angles to both.", "tests": "Our tests, as shares of a Hall tensor's largest component (or of 0.5e-10 m³/C, if that is more), for assumed scattering: in the main method, finer meshes and sheets moved about 4,000 metals' tensors at 0 K by a median 0.3%, about one in 100 by over 10%, and the worst by 56%. Our own sum over the triangles stands in for the orbits where the usual sheets failed, where ρλ differs over tenfold between directions, or where the tensors at 0 and 295 K lie very far apart. In PBEsol, VASP with BoltzTraP2 repeated 131 cells of up to 8 atoms within a median 2.5% for equal paths and 5% for equal times, though a tenth were over about 20% off, and the worst 73%. The finer settings moved the mean transverse magnetoresistance at 100 T nm by a median 0.3% of itself and up to 20%, where it's over 0.001%. HSE06's k-mesh is twice as coarse as the others', and neither it nor the phonons' meshes were tested.", "lab_check": "Our Hall coefficients missed their lab check, which was fixed beforehand for equal paths. In 15 nonmagnetic compounds at room temperature, two of them silicides and none an aluminide, the main method's differed from the measured ones by a median 59%, with one sign wrong, and 5 of 14 elements' signs were wrong too. For equal times the compounds' differed by 57%, with no sign wrong. With the phonons' own scattering they differed by 39%, with no sign wrong, in the 14 that gave a value. Most of the measurements are of films or were read off figures, and three doubtful ones were left out. Other studies of three of our worst misses, which we looked for only afterwards, differ from those used by up to tenfold and lie nearer to ours, so these figures may overstate our errors up to twofold.", "series": ["The Al–Zr system: Hall coefficients", "Crystals in I4/mmm with 2 Zr and 2+2+2 X in the primitive cell: Hall coefficients"], "doubts": ["Some of these results are doubtful; see the notes after them."], "with_the_phonons'_scattering": {"method": "The linearised Boltzmann equation was solved at 295 K, at each functional's own 0 K lattice and without spin–orbit coupling, with harmonic phonons and their couplings from density-functional perturbation theory. It leaves out thermal expansion, anharmonicity, defects and all other scattering. The mean free path is ρλ over the resistivity, averaged over three axes.", "by_method": {"r²SCAN": {"Hall_coefficient_1e-10_m3_C": {"field along a": -3.27, "field along c": 1.24, "mean": -1.76}, "resistivity_uohm_cm": {"along a": 8.36, "along c": 16.4, "mean": 9.99}, "mean_free_path_nm": 19.1, "Hall_mobility_cm2_V_s": 18.0, "cell_lengths_A": [4.002, 4.002, 17.224]}}, "the_resistivity's_lab_check": "This method missed its lab check. At room temperature the main method differed from the measured phonon-limited resistivities of 10 compounds by a factor of 1.6 on average (7 too low). Studies of one compound can differ by 70%. It differed from 16 less certain values, most of which include defects' resistance, by a factor of 1.9 on average (15 too low)."}, "Hall_coefficient_at_295_K_for_assumed_scattering_1e-10_m3_C": {"r²SCAN": {"equal_mean_free_paths": {"field along a": -2.1, "field along c": 1.19, "mean": -1.0}, "equal_relaxation_times": {"field along a": -5.1, "field along c": -0.938, "mean": -3.71}}, "PBEsol": {"equal_mean_free_paths": {"field along a": -2.23, "field along c": 1.04, "mean": -1.14}, "equal_relaxation_times": {"field along a": -5.21, "field along c": -1.03, "mean": -3.82}}, "LAK": {"equal_mean_free_paths": {"field along a": -2.09, "field along c": 1.24, "mean": -0.98}, "equal_relaxation_times": {"field along a": -5.11, "field along c": -0.965, "mean": -3.73}}, "HSE06": {"equal_mean_free_paths": {"field along a": -1.98, "field along c": 1.29, "mean": -0.889}, "equal_relaxation_times": {"field along a": -4.75, "field along c": -0.797, "mean": -3.43}}, "r²SCAN with spin–orbit coupling": {"equal_mean_free_paths": {"field along a": -2.1, "field along c": 1.2, "mean": -0.997}, "equal_relaxation_times": {"field along a": -5.08, "field along c": -0.942, "mean": -3.7}}}, "its_mean_for_equal_paths": {"sign": "All 5 methods with a value have it negative, though they share that assumption.", "range_across_methods_1e-10_m3_C": 0.251, "as_percent_of_their_mean_size": 25.0}, "from_that_mean": {"r²SCAN": {"sign": "as of electrons", "Hall_density_1e22_per_cm3": 6.22, "Hall_density_per_atom": 1.07, "Hall_mobility_for_each_nm_of_path_cm2_V_s": 0.522}, "PBEsol": {"sign": "as of electrons", "Hall_density_1e22_per_cm3": 5.47, "Hall_density_per_atom": 0.943, "Hall_mobility_for_each_nm_of_path_cm2_V_s": 0.597}, "LAK": {"sign": "as of electrons", "Hall_density_1e22_per_cm3": 6.37, "Hall_density_per_atom": 1.1, "Hall_mobility_for_each_nm_of_path_cm2_V_s": 0.511}, "HSE06": {"sign": "as of electrons", "Hall_density_1e22_per_cm3": 7.02, "Hall_density_per_atom": 1.21, "Hall_mobility_for_each_nm_of_path_cm2_V_s": 0.457}, "r²SCAN with spin–orbit coupling": {"sign": "as of electrons", "Hall_density_1e22_per_cm3": 6.26, "Hall_density_per_atom": 1.08, "Hall_mobility_for_each_nm_of_path_cm2_V_s": 0.518}}, "by_band_in_r²SCAN_for_equal_paths": {"about": "The bands near the Fermi level, upwards in energy, but for those with next to no part. Two that a screw axis sticks together on a face of the zone count as one.", "bands": [{"percent_of_the_conductivity": 11.0, "part_of_the_mean_Hall_coefficient_1e-10_m3_C": 0.646}, {"percent_of_the_conductivity": 54.6, "part_of_the_mean_Hall_coefficient_1e-10_m3_C": 0.539}, {"percent_of_the_conductivity": 34.4, "part_of_the_mean_Hall_coefficient_1e-10_m3_C": -2.19}]}, "magnetoresistance": {"about": "The rise of the resistivity in a field, in % and to no finer than 0.001, for equal paths. It depends only on the field times the path. A mean is over fields and currents along x, y and z. These values have no lab check.", "transverse_mean": {"r²SCAN": {"100 T nm": 1.2, "1000 T nm": 41.0}, "PBEsol": {"100 T nm": 1.2, "1000 T nm": 42.0}, "LAK": {"100 T nm": 1.1, "1000 T nm": 41.0}, "HSE06": {"100 T nm": 1.1, "1000 T nm": 40.0}, "r²SCAN with spin–orbit coupling": {"100 T nm": 1.2, "1000 T nm": 41.0}}, "longitudinal_mean": {"r²SCAN": {"100 T nm": 0.56, "1000 T nm": 20.0}, "PBEsol": {"100 T nm": 0.57, "1000 T nm": 20.0}, "LAK": {"100 T nm": 0.54, "1000 T nm": 19.0}, "HSE06": {"100 T nm": 0.55, "1000 T nm": 19.0}, "r²SCAN with spin–orbit coupling": {"100 T nm": 0.55, "1000 T nm": 20.0}}, "in_r²SCAN_at_100_T_nm": {"field along x": {"current along x": 0.33, "current along y": 0.75, "current along z": 2.1}, "field along y": {"current along x": 0.75, "current along y": 0.33, "current along z": 2.1}, "field along z": {"current along x": 0.66, "current along y": 0.66, "current along z": 1.0}}}, "Fermi_surface": {"r²SCAN": {"rho_lambda_1e-16_ohm_m2": {"along a": 16.2, "along c": 30.4, "mean": 19.2}, "mean_speed_1e5_m_s": 7.78, "ballistic_conductance_1e15_S_m2": {"(001)": 0.292, "(100)": 0.432, "(110)": 0.43, "(101)": 0.43, "(111)": 0.427}}, "PBEsol": {"rho_lambda_1e-16_ohm_m2": {"along a": 16.1, "along c": 30.8, "mean": 19.1}, "mean_speed_1e5_m_s": 7.28, "ballistic_conductance_1e15_S_m2": {"(001)": 0.292, "(100)": 0.436, "(110)": 0.434, "(101)": 0.433, "(111)": 0.43}}, "LAK": {"rho_lambda_1e-16_ohm_m2": {"along a": 16.3, "along c": 29.7, "mean": 19.2}, "mean_speed_1e5_m_s": 7.99, "ballistic_conductance_1e15_S_m2": {"(001)": 0.296, "(100)": 0.432, "(110)": 0.43, "(101)": 0.429, "(111)": 0.427}}, "HSE06": {"rho_lambda_1e-16_ohm_m2": {"along a": 16.3, "along c": 31.3, "mean": 19.4}, "mean_speed_1e5_m_s": 8.67, "ballistic_conductance_1e15_S_m2": {"(001)": 0.286, "(100)": 0.429, "(110)": 0.428, "(101)": 0.426, "(111)": 0.424}}, "r²SCAN with spin–orbit coupling": {"rho_lambda_1e-16_ohm_m2": {"along a": 16.3, "along c": 30.4, "mean": 19.2}, "mean_speed_1e5_m_s": 7.77, "ballistic_conductance_1e15_S_m2": {"(001)": 0.292, "(100)": 0.432, "(110)": 0.43, "(101)": 0.429, "(111)": 0.427}}}, "at_0_K": {"Hall_coefficient_1e-10_m3_C": {"r²SCAN": {"equal_mean_free_paths": {"field along a": -2.01, "field along c": 1.29, "mean": -0.91}, "equal_relaxation_times": {"field along a": -5.09, "field along c": -0.924, "mean": -3.7}}}, "largest_change_of_a_component_with_finer_meshes_and_sheets_in_r²SCAN": {"equal_mean_free_paths": {"1e-10_m3_C": 0.002, "percent_of_the_largest_component": 0.1}, "equal_relaxation_times": {"1e-10_m3_C": 0.008, "percent_of_the_largest_component": 0.2}}}, "copper_calculated_likewise": {"Hall_coefficient_at_295_K_1e-10_m3_C": {"with_the_phonons'_scattering": {"r²SCAN": -0.399, "PBEsol": -0.389, "RPBE": -0.477}, "equal_mean_free_paths": {"r²SCAN": -0.357, "PBEsol": -0.358, "LAK": -0.35, "HSE06": -0.375}, "equal_relaxation_times": {"r²SCAN": -0.452, "PBEsol": -0.453, "LAK": -0.444, "HSE06": -0.472}}, "transverse_magnetoresistance_at_100_T_nm_percent": {"r²SCAN": 0.027, "PBEsol": 0.027, "LAK": 0.027, "HSE06": 0.028}}, "structure_in_r²SCAN": {"conventional_cell": {"lengths_A": [4.0016, 4.0016, 17.2244], "angles_deg": [90.0, 90.0, 90.0]}, "primitive_vectors_A": [[-2.0008, 2.0008, 8.6122], [2.0008, -2.0008, 8.6122], [2.0008, 2.0008, -8.6122]], "fractional_sites": [["Zr", 0.1187, 0.1187, 0.0], ["Zr", 0.8813, 0.8813, 0.0], ["Al", 0.0, 0.5, 0.5], ["Al", 0.5, 0.0, 0.5], ["Al", 0.25, 0.75, 0.5], ["Al", 0.75, 0.25, 0.5], ["Al", 0.3745, 0.3745, 0.0], ["Al", 0.6255, 0.6255, 0.0]]}, "notes_on_the_results": {"doubts": ["For a field along at least one axis, the Hall coefficient's sign depends on the scattering."]}, "run_times": ["r²SCAN relaxation of the crystal, with a search for lower electronic states, in our DFT code (8 atoms): 38 s on one H200.", "r²SCAN Fermi sheets at 295 K, with their orbits in a magnetic field, in our DFT code (8 atoms): 153 s on 16 vCPUs (Intel Xeon).", "r²SCAN Fermi sheets at 0 K, with their orbits in a magnetic field, in our DFT code, 2 runs (8 atoms): 24 to 200 s each on 16 vCPUs (AMD EPYC, Intel Xeon).", "PBEsol Fermi sheets at 295 K, with their orbits in a magnetic field, in our DFT code (8 atoms): 179 s on 16 vCPUs (Intel Xeon).", "LAK Fermi sheets at 295 K, with their orbits in a magnetic field, in our DFT code (8 atoms): 94 s on 16 vCPUs (AMD EPYC).", "HSE06 Fermi sheets at 295 K, with their orbits in a magnetic field, in our DFT code (8 atoms): 98 s on 16 vCPUs (AMD EPYC).", "r²SCAN with spin–orbit coupling Fermi sheets at 295 K, with their orbits in a magnetic field, in our DFT code (8 atoms): 223 s on 16 vCPUs (Intel Xeon).", "r²SCAN phonons and their Hall coefficient, in our DFT code (8 atoms): 5,401 s on 32 vCPUs (Intel Xeon)."]}